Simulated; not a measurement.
{"formula": "K2Ti6O13", "space_group": "C2/m", "property": "formation and cohesive energy", "units": {"formation energy": "eV per atom", "cohesive energy": "eV per atom"}, "notes": ["The measured volume is a single paper's, mostly at room temperature, and other papers' can differ from it by 1 or 2%.", "These energies are for 0 K, without zero-point motion, and without spin–orbit coupling unless their method names it.", "The starting structure is a measured one from the Crystallography Open Database, with 21 atoms in the primitive cell.", "A method without structure_from relaxed the crystal itself. Its time sums all of its runs on this crystal, with any search of magnetic orders. A method with structure_from starts from that ground state, whose runs its time leaves out, and so does one with relaxed_again_from, which then relaxes the crystal by its own method. Runs on elements and free atoms, which many crystals share, are mostly left out too. Machines differ, so like runs' times can differ severalfold. K-points are counted before symmetry."], "calculated": {"the local density approximation": [{"method": "LDA", "program": "our DFT code", "notes": ["Its PAW files were made for PBE, and in tests two programs' LDA formation energies typically differed by 0.01 eV per atom, and by 0.02 in oxides."], "values": {"formation energy": -3.267}, "volume_above_measured_percent": -4.5, "vCPU_hours": 0.15, "longest_run": "Our DFT code, LDA single point (21 atoms, 150 k-points): 35 s on 4 vCPUs (Intel Xeon)"}], "GGAs": [{"method": "BLYP", "program": "our DFT code", "values": {"formation energy": -3.07}, "volume_above_measured_percent": 5.1, "vCPU_hours": 0.14, "longest_run": "Our DFT code, BLYP single point (21 atoms, 144 k-points): 33 s on 4 vCPUs (Intel Xeon)"}, {"method": "PBE", "program": "VASP 6.6.1", "values": {"formation energy": -2.937}, "volume_above_measured_percent": 2.3}, {"method": "PBE", "program": "our DFT code", "values": {"formation energy": -2.932}, "volume_above_measured_percent": 2.4, "vCPU_hours": 0.14, "longest_run": "Our DFT code, PBE single point (21 atoms, 150 k-points): 30 s on 4 vCPUs (Intel Xeon)"}, {"method": "PBEsol", "program": "our DFT code", "values": {"formation energy": -3.007}, "volume_above_measured_percent": -1.2, "vCPU_hours": 0.14, "longest_run": "Our DFT code, PBEsol single point (21 atoms, 150 k-points): 30 s on 4 vCPUs (Intel Xeon)"}, {"method": "PBEsol", "program": "VASP 6.6.1", "values": {"formation energy": -3.017}, "volume_above_measured_percent": -1.3}, {"method": "revPBE", "program": "our DFT code", "values": {"formation energy": -2.783}, "volume_above_measured_percent": 4.9, "vCPU_hours": 0.14, "longest_run": "Our DFT code, revPBE single point (21 atoms, 144 k-points): 35 s on 4 vCPUs (Intel Xeon)"}, {"method": "RPBE", "program": "our DFT code", "values": {"formation energy": -2.773}, "volume_above_measured_percent": 5.7, "vCPU_hours": 0.15, "longest_run": "Our DFT code, RPBE single point (21 atoms, 144 k-points): 36 s on 4 vCPUs (Intel Xeon)"}], "GGAs with dispersion forces": [{"method": "BEEF-vdW", "program": "VASP 6.6.1", "values": {"formation energy": -2.947}, "volume_above_measured_percent": 3.4}, {"method": "optB86b-vdW", "program": "VASP 6.6.1", "values": {"formation energy": -3.123}, "volume_above_measured_percent": -0.1}, {"method": "optB88-vdW", "program": "VASP 6.6.1", "values": {"formation energy": -3.211}, "volume_above_measured_percent": 0.6}, {"method": "PBE+D3", "program": "our DFT code", "values": {"formation energy": -2.959}, "volume_above_measured_percent": 0.0, "vCPU_hours": 0.14, "longest_run": "Our DFT code, PBE+D3 single point (21 atoms, 150 k-points): 32 s on 4 vCPUs (Intel Xeon)"}, {"method": "rev-vdW-DF2", "program": "VASP 6.6.1", "values": {"formation energy": -3.108}, "volume_above_measured_percent": 0.1}, {"method": "revPBE+D3", "program": "our DFT code", "values": {"formation energy": -2.845}, "volume_above_measured_percent": 0.2, "vCPU_hours": 0.14, "longest_run": "Our DFT code, revPBE+D3 single point (21 atoms, 150 k-points): 36 s on 4 vCPUs (Intel Xeon)"}, {"method": "rVV10", "program": "VASP 6.6.1", "values": {"formation energy": -3.131}, "volume_above_measured_percent": 2.3}, {"method": "vdW-DF-cx", "program": "VASP 6.6.1", "values": {"formation energy": -3.063}, "volume_above_measured_percent": -0.7}, {"method": "vdW-DF2", "program": "VASP 6.6.1", "values": {"formation energy": -3.257}, "volume_above_measured_percent": 5.8}, {"method": "vdW-DF3-opt2", "program": "VASP 6.6.1", "values": {"formation energy": -3.142}, "volume_above_measured_percent": -0.4}], "meta-GGAs": [{"method": "LAK", "program": "VASP 6.6.1", "notes": ["Its formation energy is from bcc K (space group Im-3m), ω-Ti (space group P6/mmm, ferrimagnetic in LAK, unlike the real metal; LAK puts this form 16 meV per atom lower than hcp Ti) and O₂ molecules."], "values": {"formation energy": -3.236}, "volume_above_measured_percent": 1.2}, {"method": "MS2", "program": "VASP 6.6.1", "values": {"formation energy": -3.059}, "volume_above_measured_percent": -0.3}, {"method": "revTPSS", "program": "VASP 6.6.1", "notes": ["In our tests this functional took one or more elements, which it isn't run on, to energies that seem too low by over 0.1 eV per atom. A compound could do the same."], "values": {"formation energy": -2.959}, "volume_above_measured_percent": 0.8}, {"method": "r²SCAN", "program": "our DFT code", "notes": ["Its formation energy is from bcc K (space group Im-3m), ω-Ti (space group P6/mmm, lower in r²SCAN than its usual form) and O₂ molecules."], "values": {"formation energy": -3.199, "cohesive energy": 6.38}, "volume_above_measured_percent": -0.3, "vCPU_hours": 0.18, "longest_run": "Our DFT code, r²SCAN single point (21 atoms, 36 k-points, spin-polarised): 17 s on 4 vCPUs (AMD EPYC)"}, {"method": "r²SCAN", "program": "VASP 6.6.1", "notes": ["Its formation energy is from bcc K (space group Im-3m), ω-Ti (space group P6/mmm, lower in r²SCAN than its usual form) and O₂ molecules."], "values": {"formation energy": -3.215, "cohesive energy": 6.37}, "volume_above_measured_percent": -0.4}, {"method": "r²SCAN", "program": "ABINIT 10.8.3", "notes": ["Its formation energy is from bcc K (space group Im-3m), ω-Ti (space group P6/mmm, lower in r²SCAN than its usual form) and O₂ molecules.", "With this program's PAW files, the formation energies of some oxides, nitrides and fluorides lay 0.04 to 0.07 eV per atom from another program's in tests."], "values": {"formation energy": -3.187}, "volume_above_measured_percent": 0.2}, {"method": "r²SCAN+D3", "program": "our DFT code", "values": {"formation energy": -3.215}, "volume_above_measured_percent": -1.4, "vCPU_hours": 0.2, "longest_run": "Our DFT code, r²SCAN+D3 single point (21 atoms, 36 k-points, spin-polarised): 30 s on 4 vCPUs (Intel Xeon)"}, {"method": "r²SCAN+D4", "program": "our DFT code", "values": {"formation energy": -3.242}, "volume_above_measured_percent": -1.0, "vCPU_hours": 0.21, "longest_run": "Our DFT code, r²SCAN+D4 single point (21 atoms, 36 k-points, spin-polarised): 30 s on 4 vCPUs (Intel Xeon)"}, {"method": "r²SCAN+rVV10", "program": "our DFT code", "values": {"formation energy": -3.245, "cohesive energy": 6.5}, "volume_above_measured_percent": -1.3, "vCPU_hours": 0.14, "longest_run": "Our DFT code, r²SCAN+rVV10 single point with band energies (21 atoms, 36 k-points, bands at 37 k-points): 47 s on 4 vCPUs (AMD EPYC 7R43)", "notes_on_the_results": {"notes": ["Its formation energy is from bcc K (space group Im-3m), ω-Ti (space group P6/mmm, lower in r²SCAN+rVV10 than its usual form) and O₂ molecules."]}}, {"method": "SCAN", "program": "VASP 6.6.1", "notes": ["Its formation energy is from bcc K (space group Im-3m), ω-Ti (space group P6/mmm, ferrimagnetic in SCAN, unlike the real metal; SCAN puts this form 27 meV per atom lower than hcp Ti) and O₂ molecules."], "values": {"formation energy": -3.247}, "volume_above_measured_percent": -1.0}], "hybrid functionals": [{"method": "HSE06", "program": "our DFT code", "values": {"formation energy": -3.068}, "volume_above_measured_percent": -0.8, "vCPU_hours": 0.56, "longest_run": "Our DFT code, HSE06 relaxation (21 atoms, 15 k-points, 6 steps): 49 s on 16 vCPUs (Intel Xeon)", "notes_on_the_results": {"notes": ["Its formation energy is from bcc K (space group Im-3m), ω-Ti (space group P6/mmm, ferrimagnetic in the lowest state that our search found in HSE06, unlike the real metal; HSE06 puts this form 38 meV per atom lower than hcp Ti) and O₂ molecules."]}}, {"method": "HSE06", "program": "VASP 6.6.1", "values": {"formation energy": -3.074}, "volume_above_measured_percent": -0.9, "notes_on_the_results": {"notes": ["Its formation energy is from bcc K (space group Im-3m), ω-Ti (space group P6/mmm, antiferromagnetic in the lowest state that our search found in HSE06, unlike the real metal; HSE06 puts this form 54 meV per atom lower than hcp Ti) and O₂ molecules."]}}, {"method": "HSE06+D3", "program": "our DFT code", "values": {"formation energy": -3.08}, "volume_above_measured_percent": -3.5, "vCPU_hours": 0.47, "longest_run": "Our DFT code, HSE06+D3 relaxation (21 atoms, 15 k-points, 6 steps): 38 s on 16 vCPUs (Intel Xeon)", "notes_on_the_results": {"notes": ["Its formation energy is from bcc K (space group Im-3m), ω-Ti (space group P6/mmm, ferrimagnetic in the lowest state that our search found in HSE06+D3, unlike the real metal; HSE06+D3 puts this form 37 meV per atom lower than hcp Ti) and O₂ molecules."]}}, {"method": "HSEsol", "program": "our DFT code", "values": {"formation energy": -3.151}, "volume_above_measured_percent": -3.2, "vCPU_hours": 2.0, "longest_run": "Our DFT code, HSEsol relaxation (21 atoms, 15 k-points, 5 steps): 4.7 min on 16 vCPUs (AMD EPYC)", "notes_on_the_results": {"notes": ["Its formation energy is from bcc K (space group Im-3m), ω-Ti (space group P6/mmm, ferrimagnetic in the lowest state that our search found in HSEsol, unlike the real metal; HSEsol puts this form 27 meV per atom lower than hcp Ti) and O₂ molecules."]}}, {"method": "r²SCAN0", "program": "our DFT code", "values": {"formation energy": -3.247}, "volume_above_measured_percent": -2.2, "vCPU_hours": 0.75, "longest_run": "Our DFT code, r²SCAN0 single point with band energies (21 atoms, 25 k-points, bands at 5 k-points): 66 s on 16 vCPUs (Intel Xeon)", "notes_on_the_results": {"notes": ["Its formation energy is from bcc K (space group Im-3m), ω-Ti (space group P6/mmm, ferrimagnetic in the lowest state that our search found in r²SCAN0, unlike the real metal; r²SCAN0 puts this form 99 meV per atom lower than hcp Ti) and O₂ molecules."]}}]}, "without_a_value": [{"methods": ["AM05 in VASP"], "why": "It ran, and gave no value of this that we count. Its report says: Elemental O couldn't be calculated in AM05, so there is no formation energy."}, {"methods": ["r²SCAN-L in VASP"], "why": "Our set-up doesn't run it."}, {"methods": ["OFR2 in VASP"], "why": "Our set-up doesn't run it."}]}